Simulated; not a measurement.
{"formula": "Rb2KGaBr4", "space_group": "P2/m", "property": "effective masses", "method": {"name": "r²SCAN+rVV10 without spin–orbit coupling or phonons, as the bare bands' conductivity masses, averaged over each edge's carriers at 300 K", "program": "The DFT code and BoltzTraP2 26.3.1", "known_error": "We have no test on bands as narrow as its holes', whose masses depend strongly on the functional, and whose real carriers often hop as small polarons, while in our tests the electrons' masses of 12 semiconductors were 8% off HSE06's."}, "notes": ["A carrier's mass is the harmonic mean over directions.", "The distance to the next band is the least at one k-point, among the states within 0.1 eV of the edge.", "Coordinates of k are in the reciprocal axes of the conventional cell.", "The remaining notes are on the crystal's structure and ground state.", "The gap of a halide in r²SCAN+rVV10 is typically 25 to 35% too narrow, by our tests."], "structure": {"cell": {"a": 8.093, "b": 4.679, "c": 8.098, "beta": 109.44}, "sites": [["Rb", "1a", 0, 0, 0], ["Rb", "1e", 0.5, 0.5, 0], ["K", "1f", 0, 0.5, 0.5], ["Ga", "1g", 0.5, 0, 0.5], ["Br", "2m", 0.2497, 0, 0.7324], ["Br", "2n", 0.2615, 0.5, 0.2705]], "relaxed_in": "r²SCAN+rVV10", "starting_structure": "a calculated one from the Alexandria database"}, "values": {"electron_mass_mₑ": 0.68, "electron_masses_by_direction_mₑ": {"along b": 0.38, "at 14° from [101]": 0.72, "at 14° from [10−1]": 2.5}, "electron_density_of_states_mass_mₑ": 0.88, "effective_density_of_conduction_states_at_300_K_per_cm3": 2.1e+19, "conduction_bottom_at": "zone-boundary point k = (0, 0, 0.5)", "distance_to_the_next_conduction_band_eV": 0.79, "hole_mass_mₑ": 4.3, "hole_masses_by_direction_mₑ": {"at 2° from a": 3.0, "along b": 3.9, "at 2° from the normal to the ab plane": 8.7}, "hole_density_of_states_mass_mₑ": 7.1, "effective_density_of_valence_states_at_300_K_per_cm3": 4.7e+20, "valence_top_at": "zone-boundary point k = (0, 0.5, 0.5)", "distance_to_the_next_valence_band_eV": 1.09}, "ground_state": {"method": "r²SCAN+rVV10", "program": "dft", "energy_above_hull_meV_per_atom": 83, "magnetic_order": "none"}, "run_times": {"this_property": ["r²SCAN+rVV10 single point with band energies, 5 runs (8 atoms, 32 k-points): from 6 s (bands at 63 k-points) to 14 s (bands at 320 k-points) on 16 vCPUs (Intel Xeon), summing to 47 s.", "BoltzTraP2, band interpolation and Boltzmann transport (8 atoms, 2 bands, 584 irreducible k-points): 4 s on 4 vCPUs (Intel Xeon).", "Together these used 13 vCPU-minutes."]}}